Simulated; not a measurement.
{"layers_of": "(CH3)3CN", "formula": "C4H9N", "series": "Only the coverage changes.", "face": "Mo₅Si₃(110)", "about": "Part of a network of reactions for the thermal atomic layer deposition of Mo5Si3 on itself. The slab was cut from the crystal at rev-vdW-DF2's lattice (a = 9.661, c = 4.905 Å), and is 6.8 Å thick, with its lowest 39% of atoms held and Si outermost. In rev-vdW-DF2 it had the lowest surface energy of 18 endings of 3 low-index faces that aren't polar, each in its smallest cell, at chemical potentials midway between those of the film's equilibria with its two neighbouring solids. In rev-vdW-DF2's tests of this slab with Cl, CO and an adatom, a finer k-mesh than the energies' moved an energy of adsorption by up to 0.01 eV (0.7%), a wider cell (where the site was the same) by 0.010 eV (0.5%), and more held layers by 0.11 eV (5.8%), where the percentages are of those energies' mean size.", "method": "Plane-wave PAW DFT in our DFT code. rev-vdW-DF2 made the structures and vibrations, from starts that learned potentials proposed, and r²SCAN+rVV10, optB88-vdW and RPBE are single points on those structures. optB88-vdW is close kin to rev-vdW-DF2, so their agreement shows little. RPBE has no dispersion, so it binds large fragments too weakly, to the slab and to each other. A star marks what is adsorbed. Energies are electronic, with no zero-point energy unless they say so. PET-MAD ran with D3 dispersion. The slab is Mo50Si40, with its lowest 35 atoms held, in a cell of 1.68 nm² by 25 Å, with a dipole correction. Its k-mesh is 2×2 shifted for structures and 3×3 shifted for energies, which are extrapolated from a Gaussian smearing of 0.2 eV. Each energy had a search for lower electronic states. rev-vdW-DF2's also tested for a magnet, and the other methods have spin only where it found one. Each layer is the lowest that was found with every copy whole and touching the slab, and with no atom of the slab over about 1.8 Å from its site. It has to repeat with the cell, so an order that doesn't fit is missed. Copies may not come within bonding distance, of about 1.25 single bonds, except by metal, Si or B atoms, or as bare P. Nothing here tests a layer against breaking up, or against a compound of the film. The cell holds only a few copies, and some counts can't pack evenly in it. So where the binding jumps, and by how much, depends on the cell as well as on the ligand. ", "known_errors": ["Against 9 binding energies of H, O and small molecules on Ru, Rh and Ir, derived from measurements, the mean absolute error was 0.33 eV (29% of the mean size) in rev-vdW-DF2, 0.49 (43%) in r²SCAN+rVV10, 0.33 (29%) in optB88-vdW and 0.29 (25%) in RPBE. In rev-vdW-DF2, all of them were too strong. RPBE's error is mostly that of NH₃ and two alkanes, which it binds too weakly or not at all. In rev-vdW-DF2, 7 differences between them of over 0.2 eV (0.61 on average) were 25% off, and 100% had the right sign. So rev-vdW-DF2 missed our pass mark (0.2 eV and 25%, with differences under 50% off and 85% right in sign). Trends between faces are barely tested. No measured case had a halogen, a precursor or a large ligand, or was on Mo or a compound.", "Against the 7 densest layers seen in vacuum on Ru and Rh, the mean absolute error was 0.10 of a layer (17% of the mean size) in rev-vdW-DF2, 0.14 (23%) in r²SCAN+rVV10, 0.10 (17%) in optB88-vdW and 0.08 (14%) in RPBE. Ours end where one more molecule binds by under 30 kT, partly at assumed temperatures, and Cl's and Br's were 56% and 31% too dense in rev-vdW-DF2, though slow sticking may limit the measured ones. Against 2 measured falls of binding with coverage on Ru, the mean absolute error was 0.18 eV (41% of the mean size) in rev-vdW-DF2, 0.15 (34%) in r²SCAN+rVV10, 0.18 (40%) in optB88-vdW and 0.07 (16%) in RPBE. So rev-vdW-DF2 met our pass mark (20% in the layers, and 0.2 eV and 50% in the falls). No measured case was of a large ligand, or on Mo or a compound.", "For 42 random fragments and faces, a search twice as long from another seed differed by 0.010 eV a copy on average over 216 counts (4% of their mean change with coverage), and 0.24 at worst, where no atom of the slab had moved by over 0.8 Å. Where one had, it was 0.037 eV a copy on average over 69 counts (11% of their mean change with coverage), and 0.23 at worst.", "In 54 random cases with no spin in the narrower cells, VASP's r²SCAN+rVV10 gave the changes in a copy's mean energy with coverage within 0.011 eV of this program's on average (2.4% of their mean size), and 0.05 eV at worst."], "search": "At each count the learned potential PET-MAD began 48 to 96 relaxations, of ordered and random arrangements and of changes to the lowest. Another learned potential also ranked the lowest, with short anneals. DFT relaxed up to 4 of each count, and a lower one may exist.", "reaction": "4 CH4(g) + NH3(g) → (CH3)3CN* + 5 H2(g)", "how_to_read": "A further copy's energy is the mean for those added since the row before. Structures have z from the clean slab's highest atom, and leave out H. Distances between copies leave out H.", "clean_face_in_rev-vdW-DF2": {"sides_Å": [[14.04, 0.0], [-6.65, 11.94]], "repeats_of_its_smallest_cell": 5, "work_function_eV": 4.94, "highest_atoms_Å": "Mo 1.46 7.45 -2.03; Mo 6.93 2.67 -2.03; Mo -2.82 5.06 -2.03; Mo 2.65 0.29 -2.03; Mo 5.75 9.84 -2.03; Mo 3.78 3.29 -2.03; Mo 2.60 10.46 -2.03; Mo -0.50 0.91 -2.03; Mo -1.69 8.07 -2.03; Mo 8.06 5.68 -2.03; Si 2.62 5.37 -0.92; Si 8.09 0.60 -0.92; Si -1.66 2.98 -0.92; Si -2.84 10.14 -0.92; Si 6.91 7.76 -0.92; Mo 5.42 5.38 -1.03; Mo 10.89 0.60 -1.03; Mo 1.14 2.99 -1.03; Mo -0.04 10.15 -1.03; Mo -4.33 7.76 -1.03; Mo 4.10 7.75 -1.03; Mo 9.57 2.98 -1.03; Mo -0.18 5.37 -1.03; Mo 5.29 0.59 -1.03; Mo -5.65 10.14 -1.03; Si 2.03 8.95 0.00; Si 7.50 4.18 0.00; Si -2.25 6.56 0.00; Si 3.21 1.79 0.00; Si 6.32 11.34 0.00; Si -0.11 7.76 0.00; Si 5.36 2.98 0.00; Si 9.64 5.37 0.00; Si 1.07 0.60 0.00; Si 4.17 10.15 0.00"}, "layers": [{"copies": 1, "per_nm²": 0.6, "each_further_copy_eV": {"rev-vdW-DF2": 1.4, "r²SCAN+rVV10": 1.76, "optB88-vdW": 1.31, "RPBE": 3.39, "range": "2.08 eV, 106% of their mean size (0.45 eV without RPBE)", "signs": "agree"}, "in_rev-vdW-DF2": {"copies_by_their_bonds": {"N to 2 Mo and 1 Si": 1}, "bonds_to_the_slab_Å": {"N–Mo": "2.15", "N–Si": "1.85"}, "mean_bader_charge_e": -1.16, "work_function_eV": 4.57, "largest_move_of_a_slab_atom_Å": 0.13, "structure_Å": "C 5.10 6.69 2.37; C 3.82 6.03 1.86; C 2.60 6.80 2.40; C 3.72 4.60 2.39; N 3.84 6.05 0.34"}}, {"copies": 2, "per_nm²": 1.2, "each_further_copy_eV": {"rev-vdW-DF2": 1.4, "r²SCAN+rVV10": 1.76, "optB88-vdW": 1.31, "RPBE": 3.43, "range": "2.12 eV, 107% of their mean size (0.45 eV without RPBE)", "signs": "agree"}, "mean_of_all_copies_eV": {"rev-vdW-DF2": 1.4, "r²SCAN+rVV10": 1.76, "optB88-vdW": 1.31, "RPBE": 3.41}, "in_rev-vdW-DF2": {"copies_by_their_bonds": {"N to 2 Mo and 1 Si": 2}, "bonds_to_the_slab_Å": {"N–Mo": "2.15 to 2.16", "N–Si": "1.85"}, "to_the_nearest_other_copy_Å": "4.99", "mean_bader_charge_e": -1.17, "work_function_eV": 4.26, "largest_move_of_a_slab_atom_Å": 0.14, "structure_Å": "C 9.36 9.11 2.36; C 8.09 8.42 1.85; C 6.86 9.14 2.40; C 8.04 6.98 2.39; N 8.11 8.43 0.34; C 0.79 4.29 2.37; C -0.49 3.63 1.85; C -0.59 2.20 2.38; C -1.71 4.39 2.39; N -0.46 3.65 0.33"}}, {"copies": 3, "per_nm²": 1.8, "each_further_copy_eV": {"rev-vdW-DF2": 1.39, "r²SCAN+rVV10": 1.75, "optB88-vdW": 1.28, "RPBE": 3.43, "range": "2.15 eV, 110% of their mean size (0.47 eV without RPBE)", "signs": "agree"}, "mean_of_all_copies_eV": {"rev-vdW-DF2": 1.39, "r²SCAN+rVV10": 1.76, "optB88-vdW": 1.3, "RPBE": 3.42}, "in_rev-vdW-DF2": {"copies_by_their_bonds": {"N to 2 Mo and 1 Si": 3}, "bonds_to_the_slab_Å": {"N–Mo": "2.15", "N–Si": "1.85"}, "to_the_nearest_other_copy_Å": "4.15 to 4.99", "mean_bader_charge_e": -1.18, "work_function_eV": 3.99, "largest_move_of_a_slab_atom_Å": 0.13, "structure_Å": "C 0.17 3.96 2.37; C 1.41 4.70 1.86; C 2.67 4.01 2.40; C 1.42 6.13 2.41; N 1.39 4.68 0.35; C 9.32 9.13 2.37; C 8.08 8.41 1.85; C 8.05 6.98 2.39; C 6.82 9.11 2.39; N 8.11 8.43 0.34; C 10.56 1.97 2.36; C 9.29 1.27 1.86; C 9.25 -0.17 2.40; C 8.06 1.99 2.40; N 9.31 1.28 0.34"}}, {"copies": 4, "per_nm²": 2.4, "each_further_copy_eV": {"rev-vdW-DF2": 1.91, "r²SCAN+rVV10": 2.09, "optB88-vdW": 1.72, "RPBE": 3.62, "range": "1.90 eV, 81% of their mean size (0.37 eV without RPBE)", "signs": "agree"}, "mean_of_all_copies_eV": {"rev-vdW-DF2": 1.52, "r²SCAN+rVV10": 1.84, "optB88-vdW": 1.4, "RPBE": 3.47}, "in_rev-vdW-DF2": {"copies_by_their_bonds": {"N to 1 Mo and 2 Si": 2, "N to 2 Mo and 1 Si": 2}, "bonds_to_the_slab_Å": {"N–Mo": "2.15 to 2.55", "N–Si": "1.79 to 1.84"}, "to_the_nearest_other_copy_Å": "3.77 to 3.81", "mean_bader_charge_e": -1.32, "work_function_eV": 3.63, "largest_move_of_a_slab_atom_Å": 0.15, "structure_Å": "C -0.89 8.86 2.86; C 0.57 9.03 2.45; C 1.43 7.94 3.12; C 1.10 10.42 2.80; N 0.67 8.85 0.98; C 9.89 1.73 2.39; C 11.19 2.34 1.87; C 11.35 3.77 2.39; C 12.38 1.53 2.41; N 11.16 2.31 0.35; C 6.87 9.17 2.41; C 8.09 8.41 1.87; C 9.37 9.07 2.39; C 7.99 6.98 2.40; N 8.12 8.44 0.35; C 6.13 1.89 2.86; C 4.67 1.72 2.45; C 3.81 2.81 3.12; C 4.14 0.34 2.81; N 4.57 1.89 0.98"}}, {"copies": 5, "per_nm²": 3.0, "each_further_copy_eV": {"rev-vdW-DF2": 2.48, "r²SCAN+rVV10": 2.79, "optB88-vdW": 2.35, "RPBE": 5.23, "range": "2.88 eV, 90% of their mean size (0.44 eV without RPBE)", "signs": "agree"}, "mean_of_all_copies_eV": {"rev-vdW-DF2": 1.71, "r²SCAN+rVV10": 2.03, "optB88-vdW": 1.59, "RPBE": 3.82}, "in_rev-vdW-DF2": {"copies_by_their_bonds": {"N to 2 Mo and 1 Si": 3, "N to 2 Si": 2}, "bonds_to_the_slab_Å": {"N–Mo": "2.14 to 2.16", "N–Si": "1.78 to 1.86"}, "to_the_nearest_other_copy_Å": "3.14 to 3.87", "mean_bader_charge_e": -1.3, "work_function_eV": 3.48, "largest_move_of_a_slab_atom_Å": 0.16, "structure_Å": "C 2.54 2.87 3.04; C 1.51 1.88 2.47; C 1.42 0.59 3.31; C 0.12 2.49 2.47; N 1.85 1.60 1.04; C 0.67 5.84 2.63; C -0.80 6.18 2.45; C -1.20 7.18 3.55; C -1.76 5.00 2.60; N -0.98 6.70 1.06; C 10.44 2.25 2.34; C 9.35 1.30 1.86; C 9.65 -0.09 2.44; C 8.00 1.79 2.39; N 9.34 1.28 0.35; C 4.51 6.35 2.39; C 5.73 7.10 1.86; C 5.71 8.54 2.40; C 7.01 6.44 2.39; N 5.69 7.08 0.35; C -0.36 10.34 2.44; C -1.71 10.76 1.85; C -2.83 9.80 2.27; C -2.01 12.13 2.44; N -1.64 10.82 0.34"}}, {"copies": 6, "per_nm²": 3.6, "each_further_copy_eV": {"rev-vdW-DF2": 3.31, "r²SCAN+rVV10": 3.49, "optB88-vdW": 3.1, "RPBE": 5.61, "range": "2.51 eV, 65% of their mean size (0.39 eV without RPBE)", "signs": "agree"}, "mean_of_all_copies_eV": {"rev-vdW-DF2": 1.98, "r²SCAN+rVV10": 2.27, "optB88-vdW": 1.85, "RPBE": 4.12}, "in_rev-vdW-DF2": {"copies_by_their_bonds": {"N to 1 Mo and 2 Si": 3, "N to 2 Mo and 1 Si": 2, "N to 2 Si": 1}, "bonds_to_the_slab_Å": {"N–Mo": "2.12 to 2.63", "N–Si": "1.77 to 1.88"}, "to_the_nearest_other_copy_Å": "3.09 to 3.37", "mean_bader_charge_e": -1.36, "work_function_eV": 3.18, "largest_move_of_a_slab_atom_Å": 0.22, "structure_Å": "C 10.14 7.14 3.71; C 9.31 6.74 2.49; C 8.29 7.85 2.26; C 8.54 5.48 2.92; N 10.08 6.48 1.17; C -0.27 10.37 2.43; C -1.60 10.85 1.85; C -2.71 9.91 2.30; C -1.86 12.23 2.43; N -1.59 10.87 0.35; C -1.48 4.93 2.70; C -0.52 6.08 2.44; C -0.59 7.11 3.58; C 0.92 5.58 2.37; N -0.87 6.66 1.11; C 10.54 2.37 2.24; C 9.42 1.41 1.85; C 9.76 0.04 2.44; C 8.09 1.88 2.44; N 9.35 1.31 0.35; C 0.11 2.16 2.57; C 1.55 1.69 2.55; C 2.51 2.71 3.18; C 1.57 0.36 3.34; N 1.91 1.49 1.11; C 2.86 8.62 3.35; C 4.01 8.39 2.37; C 4.38 6.90 2.34; C 5.24 9.18 2.83; N 3.59 8.86 0.99"}}, {"copies": 7, "per_nm²": 4.2, "each_further_copy_eV": {"rev-vdW-DF2": 3.42, "r²SCAN+rVV10": 3.57, "optB88-vdW": 3.27, "RPBE": 6.18, "range": "2.91 eV, 71% of their mean size (0.30 eV without RPBE)", "signs": "agree"}, "mean_of_all_copies_eV": {"rev-vdW-DF2": 2.19, "r²SCAN+rVV10": 2.46, "optB88-vdW": 2.05, "RPBE": 4.41}, "in_rev-vdW-DF2": {"copies_by_their_bonds": {"N to 2 Si": 4, "N to 2 Mo and 1 Si": 2, "N to 1 Mo and 2 Si": 1}, "bonds_to_the_slab_Å": {"N–Mo": "2.11 to 2.45", "N–Si": "1.78 to 1.86"}, "to_the_nearest_other_copy_Å": "2.90 to 3.19", "mean_bader_charge_e": -1.38, "work_function_eV": 3.06, "largest_move_of_a_slab_atom_Å": 0.19, "structure_Å": "C 8.57 8.26 2.13; C 9.84 7.44 2.32; C 9.63 6.45 3.47; C 10.93 8.44 2.67; N 10.23 6.73 1.04; C 12.70 2.45 2.23; C 11.24 2.33 1.84; C 10.44 3.49 2.43; C 10.66 1.07 2.47; N 11.15 2.30 0.35; C 6.69 3.86 3.60; C 5.89 4.51 2.45; C 6.37 5.95 2.38; C 4.41 4.30 2.74; N 6.15 3.98 1.09; C 1.10 5.47 2.23; C -0.11 6.34 2.50; C 0.34 7.63 3.20; C -1.04 5.62 3.47; N -0.73 6.68 1.16; C 1.56 2.35 3.54; C 1.90 1.01 2.87; C 3.20 0.51 3.50; C 0.84 -0.05 3.21; N 2.03 1.16 1.39; C 5.53 9.08 2.48; C 4.03 8.80 2.50; C 3.49 9.63 3.68; C 3.73 7.35 2.81; N 3.51 9.12 1.12; C 1.34 11.01 2.30; C 0.13 11.71 1.74; C 0.05 13.07 2.39; C -1.08 10.86 2.11; N 0.20 11.83 0.27"}}, {"copies": 8, "per_nm²": 4.8, "mean_of_all_copies_eV": {"rev-vdW-DF2": 2.71, "r²SCAN+rVV10": 3.07, "optB88-vdW": 2.54, "RPBE": 4.95}, "in_rev-vdW-DF2": {"copies_by_their_bonds": {"N to 2 Mo and 1 Si": 3, "N to 2 Si": 2, "N to 1 Si": 2, "N to 2 Mo": 1}, "bonds_to_the_slab_Å": {"N–Mo": "1.96 to 2.16", "N–Si": "1.62 to 1.85"}, "to_the_nearest_other_copy_Å": "2.97 to 3.16", "mean_bader_charge_e": -1.19, "work_function_eV": 3.67, "largest_move_of_a_slab_atom_Å": 1.0, "structure_Å": "C 1.05 0.41 3.37; C 1.83 1.57 2.76; C 1.03 2.86 2.93; C 3.13 1.70 3.56; N 2.05 1.34 1.30; C 6.90 3.09 4.59; C 7.36 4.40 3.93; C 8.82 4.60 4.38; C 6.51 5.50 4.61; N 7.18 4.37 2.49; C 8.42 7.29 2.44; C 8.33 8.62 1.74; C 9.62 9.38 1.98; C 7.19 9.38 2.38; N 8.15 8.46 0.26; C 2.36 6.55 2.19; C 3.73 6.06 1.76; C 3.91 4.66 2.33; C 4.78 7.01 2.30; N 3.84 6.05 0.28; C 12.09 1.42 2.35; C 11.01 2.30 1.73; C 11.22 3.72 2.22; C 9.61 1.85 2.11; N 11.12 2.26 0.24; C -0.47 12.89 2.51; C -0.54 11.49 1.95; C -1.85 10.82 2.36; C 0.65 10.74 2.51; N -0.53 11.45 0.50; C 2.95 9.18 4.26; C 3.84 10.35 3.78; C 3.27 11.64 4.42; C 5.20 10.15 4.50; N 3.97 10.42 2.33; C -2.53 6.79 3.33; C -1.10 6.77 2.82; C -0.37 7.90 3.54; C -0.42 5.45 3.23; N -1.10 6.96 1.32"}}, {"copies": 9, "per_nm²": 5.4, "mean_of_all_copies_eV": {"rev-vdW-DF2": 3.47, "r²SCAN+rVV10": 3.84, "optB88-vdW": 3.29, "RPBE": 5.81}, "in_rev-vdW-DF2": {"copies_by_their_bonds": {"N to 2 Si": 3, "N to 2 Mo and 1 Si": 2, "N to 1 Si": 2, "N to 2 Mo": 1, "N to 1 Mo and 2 Si": 1}, "bonds_to_the_slab_Å": {"N–Mo": "1.98 to 2.45", "N–Si": "1.61 to 1.85"}, "to_the_nearest_other_copy_Å": "2.77 to 3.15", "mean_bader_charge_e": -1.27, "work_function_eV": 3.61, "largest_move_of_a_slab_atom_Å": 1.58, "structure_Å": "C 10.99 0.84 2.04; C 9.50 0.77 1.76; C 9.07 -0.67 1.84; C 8.76 1.50 2.90; N 9.29 1.24 0.33; C 4.02 6.87 2.63; C 3.39 5.84 1.73; C 3.81 4.49 2.21; C 1.90 5.99 1.87; N 3.76 6.04 0.29; C -4.23 8.51 2.95; C -5.37 8.84 1.99; C -5.94 10.14 2.50; C -6.38 7.71 2.06; N -4.97 8.94 0.58; C 0.94 8.53 3.07; C -0.50 8.18 2.68; C -1.18 9.47 2.36; C -1.09 7.62 3.97; N -0.73 7.36 1.41; C 1.57 0.97 3.93; C 1.06 1.79 2.70; C 1.25 3.21 3.18; C -0.40 1.51 2.55; N 1.62 1.58 1.26; C 5.70 4.81 4.87; C 7.08 4.64 4.19; C 7.72 3.43 4.91; C 7.89 5.88 4.61; N 7.00 4.53 2.73; C -3.07 5.43 4.18; C -2.80 4.96 2.71; C -3.59 3.70 2.58; C -1.33 4.61 2.60; N -3.21 5.82 1.56; C 4.87 1.93 3.42; C 4.85 1.01 2.21; C 3.83 -0.11 2.36; C 6.22 0.45 2.05; N 4.58 1.73 0.95; C 3.54 9.60 4.83; C 4.94 9.81 4.21; C 5.43 11.18 4.72; C 5.84 8.75 4.87; N 4.95 9.69 2.76"}}, {"copies": 10, "per_nm²": 6.0, "mean_of_all_copies_eV": {"rev-vdW-DF2": 4.27, "r²SCAN+rVV10": 4.67, "optB88-vdW": 4.12, "RPBE": 6.7}, "in_rev-vdW-DF2": {"copies_by_their_bonds": {"N to 1 Si": 5, "N to 2 Mo and 1 Si": 5}, "bonds_to_the_slab_Å": {"N–Mo": "2.09 to 2.13", "N–Si": "1.66 to 1.87"}, "to_the_nearest_other_copy_Å": "2.71 to 2.85", "mean_bader_charge_e": -1.14, "work_function_eV": 4.08, "largest_move_of_a_slab_atom_Å": 0.63, "structure_Å": "C 2.26 9.98 4.68; C 2.06 8.76 3.68; C 0.60 8.33 3.92; C 2.98 7.68 4.30; N 2.37 8.98 2.25; C 7.69 5.23 4.63; C 7.49 4.02 3.63; C 6.04 3.57 3.86; C 8.42 2.93 4.25; N 7.80 4.25 2.20; C 6.48 12.44 4.63; C 6.31 11.24 3.61; C 4.85 10.77 3.83; C 7.24 10.15 4.23; N 6.62 11.49 2.19; C -2.06 7.65 4.64; C -2.25 6.44 3.64; C -3.71 6.00 3.86; C -1.33 5.35 4.25; N -1.94 6.69 2.21; C 3.42 2.83 4.68; C 3.22 1.62 3.67; C 1.76 1.19 3.90; C 4.14 0.52 4.28; N 3.53 1.85 2.24; C 1.30 3.67 2.54; C 1.70 4.82 1.65; C 3.17 5.02 1.81; C 1.04 6.02 2.23; N 1.39 4.68 0.20; C 6.77 -1.12 2.54; C 7.17 0.03 1.65; C 8.65 0.22 1.81; C 6.52 1.24 2.23; N 6.85 -0.10 0.21; C 5.54 6.13 2.55; C 6.00 7.24 1.65; C 7.48 7.39 1.81; C 5.39 8.48 2.21; N 5.68 7.08 0.21; C 11.00 1.37 2.53; C 11.45 2.50 1.64; C 12.92 2.68 1.81; C 10.80 3.72 2.20; N 11.14 2.32 0.20; C -4.18 8.50 2.53; C -3.77 9.64 1.64; C -2.30 9.85 1.81; C -4.44 10.84 2.21; N -4.08 9.47 0.19"}}], "denser_layers": "The search stopped once further copies bound over 3.5 eV more weakly than a lone one on PET-MAD. Beyond 7 in the cell further copies bind over 3.5 eV more weakly than a lone one in rev-vdW-DF2, so those rows are forced packings. A real layer may saturate well before that, or take up more by rebuilding the face further.", "lower_structures": ["In rev-vdW-DF2, with 9 in the cell, a start in which one of the slab's atoms left its site ended 0.20 eV a cell lower, so that layer is at best metastable.", "In rev-vdW-DF2, with 10 in the cell, a start in which one of the slab's atoms left its site ended 4.69 eV a cell lower, so that layer is at best metastable."], "whether_the_methods_agree_on_further_copies": {"margin_eV": 0.05, "on_each_member's_sign": {"agree": 7, "disagree": 0}, "on_each_pair's_order": {"agree": 18, "disagree": 0, "too_close_to_tell": 3}}, "doubts": ["Some of these results are doubtful; see the notes after them."], "notes_on_the_results": {"doubts": ["With 8, 9 in the cell, atoms of the slab move by up to 1.6 Å, which the listed structures don't show. So those energies include a lifting of atoms or a rebuilding of the face, which wasn't searched for itself. They can lie several eV a cell above the lowest, so no further copy's energy is listed between such a row and the next."]}, "run_times": ["a search for a fragment's layers with the learned potential PET-MAD (230 atoms): 4,951 s on 16 vCPUs (AMD EPYC).", "anneals by molecular dynamics, and relaxations with a learned potential, and not DFT, 10 runs (104 to 230 atoms): 89 to 170 s each on one shared H100.", "relaxations with a learned potential, and not DFT, 10 runs (104 to 230 atoms): 2 to 10 s each on one shared H100.", "rev-vdW-DF2 relaxation of a slab in our DFT code, 40 runs (90 to 230 atoms): 49 to 4,052 s each on 16 vCPUs (AMD EPYC, Intel Xeon).", "rev-vdW-DF2 single point on a slab in our DFT code, with a search for lower electronic states, 9 runs (90 to 188 atoms): 79 to 2,222 s each on 16 vCPUs (AMD EPYC, Intel Xeon).", "r²SCAN+rVV10 single point on a slab in our DFT code, with a search for lower electronic states, 8 runs (90 to 188 atoms): 182 to 901 s each on 16 vCPUs (AMD EPYC, Intel Xeon).", "optB88-vdW single point on a slab in our DFT code, with a search for lower electronic states, 8 runs (90 to 188 atoms): 73 to 248 s each on 16 vCPUs (AMD EPYC, Intel Xeon).", "RPBE single point on a slab in our DFT code, with a search for lower electronic states, 8 runs (90 to 188 atoms): 86 to 200 s each on 16 vCPUs (AMD EPYC, Intel Xeon).", "rev-vdW-DF2 single point on a slab in our DFT code, with a search for lower electronic states, 3 runs (202 to 230 atoms): 379 to 697 s each on 32 vCPUs (AMD EPYC, Intel Xeon).", "r²SCAN+rVV10 single point on a slab in our DFT code, with a search for lower electronic states, 3 runs (202 to 230 atoms): 164 to 322 s each on 32 vCPUs (AMD EPYC).", "optB88-vdW single point on a slab in our DFT code, with a search for lower electronic states, 3 runs (202 to 230 atoms): 61 to 125 s each on 32 vCPUs (AMD EPYC).", "RPBE single point on a slab in our DFT code, with a search for lower electronic states, 3 runs (202 to 230 atoms): 105 to 266 s each on 32 vCPUs (AMD EPYC, Intel Xeon)."]}